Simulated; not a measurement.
{"formula": "PdPtCu4", "space_group": "Cmcm", "property": "plasma frequency and Fermi velocity", "method": {"name": "r²SCAN", "program": "The DFT code and BoltzTraP2 26.3.1", "known_error": "In our tests on 28 metals, its plasma frequencies missed the measured ones by 13% in the median and were mostly too high, most of all in the magnets Fe and FeSn, at 1.7 and 2.6 times the measured."}, "notes": ["BoltzTraP2 interpolated the bands from 1463 irreducible k-points. The sums over the Fermi surface are at 300 K, without spin–orbit coupling. The plasma frequency is Drude's, unscreened. All electrons are taken to have one mean free path λ, which isn't calculated. Correlations that make electrons heavier are left out."], "structure": {"cell": {"a": 3.797, "b": 11.32, "c": 7.128}, "sites": [["Pd", "4c", 0, 0.162, 0.25], ["Pt", "4c", 0, 0.8389, 0.25], ["Cu", "4a", 0, 0, 0], ["Cu", "4c", 0, 0.4995, 0.25], ["Cu", "8f", 0, 0.3362, -0.0004]], "relaxed_in": "r²SCAN", "starting_structure": "a calculated one from the Alexandria database"}, "values": {"plasma_frequency_eV": 5.33, "rms_fermi_velocity_1e5_m_per_s": 6.66, "resistivity_times_mean_free_path_1e-16_ohm_m2": 12.6, "lowest_plasma_frequency_eV": 5.0, "highest_plasma_frequency_eV": 5.78, "resistivity_times_mean_free_path_along_best_axis_1e-16_ohm_m2": 10.8, "resistivity_times_mean_free_path_along_worst_axis_1e-16_ohm_m2": 14.8}, "ground_state": {"method": "r²SCAN", "program": "dft", "energy_above_hull_meV_per_atom": 12, "magnetic_order": "none"}, "notes_on_the_results": {"notes": ["The plasma frequency is 5.78 eV along a, 5.17 along b and 5.00 along c, with a root mean square of 5.33. On their own k-mesh, these sums have 0.31 states per eV and atom at the Fermi level.", "The resistivity times λ is 10.8 × 10⁻¹⁶ Ω m² along a, 13.0 along b and 14.8 along c, with a harmonic mean of 12.6."]}, "run_times": {"this_property": ["r²SCAN single point with band energies, 9 runs (12 atoms, 288 k-points): from 12 s (bands at 99 k-points) to 33 s (bands at 565 k-points) on 16 vCPUs, summing to 3.0 min.", "BoltzTraP2, band interpolation and Boltzmann transport, 4 runs (12 atoms, 7 bands): from 16 s (99 irreducible k-points) to 24 s (1,463 irreducible k-points) on 4 vCPUs (AMD EPYC), summing to 76 s.", "Together these used 54 vCPU-minutes."]}}